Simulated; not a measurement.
{"formula": "Cs3AgMg2Cl8", "space_group": "P-3m1", "property": "relaxed structure and formation energy", "method": {"name": "r²SCAN+rVV10", "program": "dft"}, "notes": ["A learned potential took the relaxation's first steps, and DFT finished it. No distortion of lower symmetry was looked for, except any that an order of spins or orbitals brings, so the crystal may be unstable against one.", "The hull is built from a list of measured and predicted phases of these elements, in the same method. Most of those were relaxed by a learned potential and then loosely by DFT, which in a few left the potential's cell as it was.", "In our tests the cohesive energies of 22 transition metals missed by 0.4 eV per atom on average, and a compound carries its elements' errors in proportion.", "A label such as Cs1 counts that element's sites, in the structure's order.", "The formation energy is relative to bcc Cs, fcc Ag, hcp Mg and Cl₂ molecules.", "Our list of phases has no other structure of this formula, so none was compared.", "r²SCAN+rVV10 puts Cu's and Ag's filled d levels too high, so such a compound's gap is typically 1 to 2 eV too narrow, and can close."], "structure": {"cell": {"a": 7.236, "c": 9.545}, "sites": [["Cs", "1a", 0, 0, 0], ["Cs", "2d", "1/3", "2/3", 0.3767], ["Ag", "1b", 0, 0, 0.5], ["Mg", "2d", "1/3", "2/3", 0.7918], ["Cl", "2d", "1/3", "2/3", 0.0306], ["Cl", "6i", 0.1648, 0.8352, 0.6864]], "relaxed_in": "r²SCAN+rVV10", "before_relaxation": {"source": "a calculated one from the Alexandria database", "space_group": "P-3m1", "cell": {"a": 7.492, "c": 9.721}, "sites": [["Cs", "1a", 0, 0, 0], ["Cs", "2d", "1/3", "2/3", 0.3646], ["Ag", "1b", 0, 0, 0.5], ["Mg", "2d", "1/3", "2/3", 0.7821], ["Cl", "2d", "1/3", "2/3", 0.0184], ["Cl", "6i", 0.1671, 0.8329, 0.6819]]}}, "values": {"formation_energy_eV_per_atom": -2.054, "energy_above_hull_meV_per_atom": 59, "cohesive_energy_eV_per_atom": 3.46, "band_gap_eV": 4.21, "gap_is_direct": true, "least_direct_gap_eV": 4.21, "density_g_per_cm3": 3.22, "volume_Å3_per_atom": 30.91, "magnetic_order": "none", "dimensions_of_bonding": 3, "is_polar": false, "nearest_neighbours_Å": {"Mg–Cl": 2.28, "Ag–Cl": 2.73, "Cs–Cl": 3.3}, "neighbours": {"Cs1": "12 Cl (6 at 3.64 and 6 at 4.19 Å) [distorted CsCl₁₂ icosahedron]", "Cs2": "10 Cl (1 at 3.30, 3 at 3.63 and 6 at 3.67 Å)", "Ag": "6 Cl at 2.73 Å [AgCl₆ octahedron, angles 82 to 98°]", "Mg": "4 Cl (1 at 2.28 and 3 at 2.34 Å) [MgCl₄ tetrahedron, angles 103 to 115°]", "Cl1": "1 Mg at 2.28 Å and 4 Cs (1 at 3.30 and 3 at 4.19 Å)", "Cl2": "1 Mg at 2.34 Å, 1 Ag at 2.73 Å and 4 Cs (1 at 3.63, 1 at 3.64 and 2 at 3.67 Å)"}, "shortest_distances_of_other_pairs_Å": {"Cs–Mg": 3.96}, "lowest_mixture_of_other_formulas": [{"formula": "CsMgCl3", "space_group": "P6_3/mmc", "share_of_atoms": 0.714, "formation_energy_eV_per_atom": -2.352, "structure_is_from": "the Materials Project"}, {"formula": "CsAgCl2", "space_group": "Cmcm", "share_of_atoms": 0.286, "formation_energy_eV_per_atom": -1.518, "structure_is_from": "the Materials Project"}], "energy_above_that_mixture_meV_per_atom": 59}, "notes_on_the_results": {"notes": ["Through its 6 Cl, Ag shares corners with 6 Mg. Through its 4 Cl, Mg shares corners with 3 Ag. That count leaves out Cs.", "No moments survive from a start with parallel spins.", "The band gap is direct, at Γ. The valence bands are as high at L, to within 0.01 eV."], "on_the_method": {"known_error": "On compounds with a large volume per atom in our tests, it missed measured formation enthalpies by 0.06 eV per atom and volumes by 1.7% on average. Its competing phases and elements may have used any of our builds. Put on one zero, their energies agreed within 0.13 meV per atom in nine of ten, but about one magnetic run in fifty ended in another state."}}, "run_times": {"relaxation_and_ground_state": ["The learned potential PET-MAD, first guess at the structure, which DFT may not use (14 atoms): 12 s on 4 vCPUs (AMD EPYC).", "r²SCAN+rVV10 single point, 2 runs (14 atoms): 9 s (18 k-points, spin-polarised) and 21 s (100 k-points) on 4 vCPUs.", "r²SCAN+rVV10 relaxation (14 atoms, 18 k-points, 5 steps): 11 s on 4 vCPUs (AMD EPYC).", "r²SCAN+rVV10 single point with band energies (14 atoms, 36 k-points, bands at 24 k-points): 8 s on 16 vCPUs (Intel Xeon).", "r²SCAN+rVV10 single point with band energies (14 atoms, 36 k-points, bands at 11 k-points): 18 s on 4 vCPUs (Intel Xeon).", "Together these used 6.9 vCPU-minutes."]}}